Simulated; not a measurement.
{"formula": "RbGdHgSe3", "space_group": "Cmcm", "property": "magnetic ground state among collinear orders", "method": {"name": "r²SCAN+rVV10", "program": "dft", "known_error": "On compounds whose moments are Gd's in our tests, it told rightly whether a magnet has a net moment or is an antiferromagnet in 74 of 88, and gave a net moment to 14 of the 68 antiferromagnets. Its competing phases and elements may have used any of our builds. Put on one zero, their energies agreed within 0.13 meV per atom in nine of ten, but about one magnetic run in fifty ended in another state."}, "notes": ["The moments are spins alone, and a site's is that within a sphere whose radius is about 0.4 of its atom's shortest bond.", "The values with spin–orbit coupling rest on a further run, with no atom moved and the spins started along c. All the others leave it out.", "The gap in r²SCAN+rVV10 is typically 20 to 30% too narrow, by our tests."], "caution": "Some of these results are doubtful; see the notes after them.", "structure": {"cell": {"a": 4.255, "b": 15.072, "c": 11.068}, "sites": [["Rb", "4c", 0, 0.254, 0.25], ["Gd", "4a", 0, 0, 0], ["Hg", "4c", 0, 0.5462, 0.25], ["Se", "4c", 0, 0.9326, 0.25], ["Se", "8f", 0, 0.3708, 0.5446]], "relaxed_in": "r²SCAN+rVV10", "starting_structure": "a calculated one, made by putting other elements into a structure from the Materials Project or the Crystallography Open Database and relaxing it with the learned potential PET-OMat"}, "values": {"magnetic_order": "antiferromagnetic", "kind_of_order_is_decided_in_this_method": true, "net_moment_μB_per_formula_unit": 0.0, "site_moments_μB": {"Gd": [6.99, -6.99]}, "with_spin_orbit": {"sizes_of_spin_moments_μB": {"Gd": 6.96}}, "without_it_on_the_same_k_points": {"sizes_of_spin_moments_μB": {"Gd": 6.98}}, "list_of_orders": [{"order": "the ground state's order (spins opposed in all of the Gd–Gd pairs at 4.26 Å, all at 5.53 Å and half at 7.83 Å)", "energy_meV_per_magnetic_atom": -1.9}, {"order": "spins opposed in all of the Gd–Gd pairs at 4.26 Å, half at 5.53 Å and half at 7.83 Å", "energy_meV_per_magnetic_atom": -1.5}, {"order": "spins opposed in all of the Gd–Gd pairs at 4.26 Å, none at 5.53 Å and half at 7.83 Å", "energy_meV_per_magnetic_atom": -1.3}, {"order": "spins opposed in none of the Gd–Gd pairs at 4.26 Å, all at 5.53 Å and all at 7.83 Å", "energy_meV_per_magnetic_atom": -0.8}, {"order": "parallel spins", "energy_meV_per_magnetic_atom": 0}]}, "ground_state": {"method": "r²SCAN+rVV10", "program": "dft", "energy_above_hull_meV_per_atom": 4}, "notes_on_the_results": {"notes": ["By their coarse meshes of k-points, the list's energies can be several meV off.", "Spins are opposed in all of the Gd–Gd pairs at 4.26 Å and in all at 5.53 Å. The spins form alternating (112) layers, 3.3 Å apart.", "This is the lowest state found from nine collinear starts. The list's distances and energies, per Gd, are from rougher runs with fewer k-points, on the structure relaxed from parallel spins. With the full k-points, and relaxed only where that promised a gain, this state lies 1.5 meV per Gd below parallel spins. Relaxing this order promised next to no gain, so its structure is the one to which the parallel start relaxed. The list leaves out further states, from −0.8 up."]}}